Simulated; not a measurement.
{"formula": "Ca3Mn2W2O12", "space_group": "P1", "property": "band gap", "method": {"name": "HSE06, without phonons or spin–orbit coupling, but for the values that name the coupling", "program": "dft", "known_error": "In our tests on 44 magnetic insulators of 3d metals, HSE06 missed the measured gap, mostly an edge of absorption, by 0.7 eV on average, and was usually too wide."}, "notes": ["Whether the gap is direct is judged in the zone of the magnetic cell, which is twice as large as the crystal's primitive cell and folds its bands.", "Excitations within a partly filled d shell can absorb light far below this gap.", "That is with the moments along c, and is only an estimate, since a magnet's band edges may be other states in the two methods.", "The remaining notes are on the crystal's structure and ground state.", "r²SCAN+U can choose the wrong magnetic order, or give one to a crystal that really has none."], "caution": "The crystal's structure or ground state is in some doubt; see the notes after the results.", "structure": {"cell": {"a": 5.436, "b": 5.552, "c": 7.507, "alpha": 89.34, "beta": 89.68, "gamma": 85.73}, "sites": [["Ca", "1a", 0, 0, 0], ["Ca", "1a", 0.0018, 0.0974, 0.4964], ["Ca", "1a", 0.5217, 0.4954, 0.0015], ["Mn", "1a", 0.0091, 0.5462, 0.2476], ["Mn", "1a", 0.5012, 0.0355, 0.7529], ["W", "1a", 0.0083, 0.549, 0.7375], ["W", "1a", 0.5019, 0.0348, 0.2619], ["O", "1a", 0.0946, 0.5654, 0.0016], ["O", "1a", 0.1717, 0.836, 0.7177], ["O", "1a", 0.2196, 0.8625, 0.2813], ["O", "1a", 0.2858, 0.3212, 0.2893], ["O", "1a", 0.2848, 0.3298, 0.7121], ["O", "1a", 0.4244, 0.0702, 0.9995], ["O", "1a", 0.5845, 0.0178, 0.5021], ["O", "1a", 0.7163, 0.7608, 0.8071], ["O", "1a", 0.7171, 0.76, 0.1983], ["O", "1a", 0.7722, 0.2332, 0.211], ["O", "1a", 0.8126, 0.2851, 0.798], ["O", "1a", 0.9314, 0.5361, 0.4991]], "relaxed_in": "r²SCAN+U (U = 1.7 eV on Mn and 3 eV on W)", "starting_structure": "a calculated one from the Materials Project"}, "values": {"band_gap_eV": 2.64, "gap_type": "indirect", "least_direct_gap_eV": 2.76, "band_gap_with_spin_orbit_eV": 2.62, "sizes_of_the_largest_moments_within_atomic_spheres_μB": {"Mn": 3.28}}, "ground_state": {"method": "r²SCAN+U", "program": "dft", "energy_above_hull_meV_per_atom": 81, "band_gap_eV": 1.32, "band_gap_with_spin_orbit_eV": 1.3, "magnetic_order": "antiferromagnetic"}, "notes_on_the_results": {"notes": ["The gap with spin–orbit coupling is HSE06's, less the 0.02 eV that the coupling takes from the gap in r²SCAN+U on this structure.", "The remaining notes are on the crystal's structure and ground state.", "In rougher runs, whose k-points may differ, another magnetic order lies only 1.9 meV per Mn above the one that is given, and has a gap in r²SCAN+U that is about 0.6 eV narrower."]}, "run_times": {"this_property": ["HSE06 single point with band energies (38 atoms, 18 k-points, bands at 9 k-points, spin-polarised): 2.5 min on 16 vCPUs (AMD EPYC)."]}}